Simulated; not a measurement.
{"formula": "GeBr2", "space_group": "Cmce", "property": "Bader charges", "method": {"name": "r²SCAN+rVV10, with Bader's analysis of the density", "program": "our DFT code", "known_error": "In our tests on over 100 crystals, our DFT code's and VASP's mean charges of an element differed by 0.01 e in the median, and by about 0.3 e at most, in perchlorates, where our DFT code's match a calculation with all the electrons."}, "notes": ["A Bader charge is not an oxidation state: in a salt it's usually smaller, and in an alloy it also counts how the atoms share the space.", "Our own script averages the atoms' charges, and gives any maximum of the density on a bond between two like atoms of a non-metal or metalloid to those atoms.", "The remaining notes are on the crystal's structure and ground state.", "The gap of a halide in r²SCAN+rVV10 is typically 25 to 35% too narrow, by our tests."], "values": {"mean_charges_e": {"Ge": 0.99, "Br": -0.5}, "mean_basin_volumes_Å3": {"Ge": 17.5, "Br": 35.6}}, "structure": {"cell": {"a": 4.007, "b": 6.86, "c": 12.919}, "sites": [["Ge", "4a", 0, 0, 0], ["Br", "8f", 0, 0.1653, 0.3749]], "relaxed_in": "r²SCAN+rVV10", "starting_structure": "a guess, made by putting other elements into another crystal's structure, and relaxing or resizing it with learned potentials"}, "ground_state": {"method": "r²SCAN+rVV10", "program": "our DFT code", "energy_above_hull_meV_per_atom": 20, "magnetic_order": "none"}, "notes_on_the_results": {"notes": ["The remaining notes are on the crystal's structure and ground state.", "The crystal lies 20 meV per atom above another structure of this formula, one from the Materials Project in space group P2_1/c, whose strongest bonds, judged by their lengths, form chains."]}, "run_times": {"this_property": ["Our DFT code, r²SCAN+rVV10 single point with Bader charges (6 atoms, 300 k-points): 17 s on 4 vCPUs (Intel Xeon)."]}}